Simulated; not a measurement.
{"formula": "GaPOSe3", "space_group": "P1", "property": "band gap", "method": {"name": "HSE06, without phonons or spin–orbit coupling, but for the values that name the coupling", "program": "dft", "known_error": "In our tests on 150 semiconductors to which it gave 1 to 4 eV, HSE06 missed the measured gap by 0.3 eV on average, and was up to about 1 eV too narrow in ionic ones."}, "notes": ["HSE06's band edges were sought on its k-mesh, at points where the ground state's bands lie at or near their edges, and where its own levels pointed to a narrower gap. So a place that symmetry doesn't fix is usually taken from those bands, and is only rough.", "Coordinates of k are in the reciprocal axes of the conventional cell."], "structure": {"cell": {"a": 5.493, "b": 6.012, "c": 5.871, "alpha": 120.26, "beta": 114.47, "gamma": 91.11}, "sites": [["Ga", "1a", 0, 0, 0], ["P", "1a", 0.7765, 0.2342, 0.4752], ["O", "1a", 0.8692, 0.0199, 0.2645], ["Se", "1a", 0.1396, 0.6033, 0.7884], ["Se", "1a", 0.4217, 0.3521, 0.2522], ["Se", "1a", 0.6294, 0.1032, 0.6981]], "relaxed_in": "r²SCAN", "starting_structure": "a calculated one from the Open Quantum Materials Database"}, "values": {"band_gap_eV": 3.03, "gap_type": "indirect", "valence_top_at": "near k = (0.11, 0.65, −0.38)", "conduction_bottom_at": "near k = (0.04, −0.1, 0.52)", "least_direct_gap_eV": 3.17, "least_direct_gap_at": "near k = (0.05, −0.22, 0.58)", "band_gap_with_spin_orbit_eV": 2.98}, "ground_state": {"method": "r²SCAN", "program": "dft", "energy_above_hull_meV_per_atom": 96, "band_gap_eV": 2.4, "magnetic_order": "none"}, "notes_on_the_results": {"notes": ["At their nearest, the two edges' k-points lie 0.27 Å⁻¹ apart.", "The gap with spin–orbit coupling is HSE06's, less the 0.05 eV that the coupling takes from the gap in r²SCAN on this structure."]}, "run_times": {"this_property": ["HSE06 single point with band energies (6 atoms, 80 k-points, bands at 10 k-points): 27 s on 16 vCPUs (AMD EPYC).", "r²SCAN+SOC single point with band energies (6 atoms, 80 k-points, with a search for the band edges over many further k-points): 22 s on 16 vCPUs (AMD EPYC).", "Together these used 13 vCPU-minutes.", "Of these, the runs added for a study of the band edges with spin–orbit coupling (methods run: r²SCAN+SOC) used 5.9 vCPU-minutes.", "A calculation may also rest on runs that weren't added for it."]}}